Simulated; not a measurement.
{"formula": "Sc4NiPt3", "space_group": "Pmmm", "property": "relaxed structure and formation energy", "method": {"name": "r²SCAN", "program": "our DFT code", "known_error": "On alloys and other crystals with few anions or none in our tests, it missed measured formation enthalpies by 0.05 eV per atom and volumes by 1.5% on average. Its competing phases and elements may have used one too. Put on one zero, their energies agreed within 0.13 meV per atom in nine of ten, but about one magnetic run in fifty ended in another state."}, "notes": ["A learned potential took the relaxation's first steps, and DFT finished it. No distortion of lower symmetry was looked for, except any that an order of spins or orbitals brings, so the crystal may be unstable against one.", "The values with spin–orbit coupling rest on a further run, with no atom moved. All the others leave it out. In our tests on six compounds, our DFT code and VASP differed by 0.01 eV per atom on average in the coupling's effect on the formation energy.", "The hull is built from a list of measured and predicted phases of these elements, in the same method. Most of those were relaxed by a learned potential and then loosely by DFT, which in a few left the potential's cell as it was.", "In our tests the cohesive energies of 22 transition metals missed by 0.4 eV per atom on average, and a compound carries its elements' errors in proportion.", "The states at the Fermi level are averaged over about 0.1 eV.", "A label such as Sc1 counts that element's sites, in the structure's order.", "The formation energy is relative to hcp Sc (ferromagnetic in r²SCAN, unlike the real metal; the moments lower that metal by about 40 meV per Sc atom), ferromagnetic fcc Ni and fcc Pt."], "values": {"formation_energy_eV_per_atom": -1.099, "energy_above_hull_meV_per_atom": 13, "cohesive_energy_eV_per_atom": 5.83, "band_gap_eV": 0.0, "states_at_fermi_level_per_eV_per_atom": 0.6, "unenhanced_sommerfeld_coefficient_mJ_per_K2_per_mol_of_atoms": 1.42, "density_g_per_cm3": 9.92, "volume_Å3_per_atom": 17.23, "magnetic_order": "none", "formation_energy_with_spin_orbit_eV_per_atom": -1.082, "band_gap_with_spin_orbit_eV": 0.0, "states_at_fermi_level_with_spin_orbit_per_eV_per_atom": 0.6, "dimensions_of_bonding": 3, "is_polar": false, "nearest_neighbours_Å": {"Sc–Ni": 2.76, "Sc–Pt": 2.8}, "neighbours": {"Sc1": "4 Pt at 2.80 Å, 4 Ni at 2.82 Å and 6 Sc (4 at 3.20 and 2 at 3.27 Å)", "Sc2": "8 Pt (4 at 2.82 and 4 at 2.83 Å) and 6 Sc (2 at 3.27 and 4 at 3.29 Å)", "Sc3": "2 Ni at 2.76 Å, 6 Pt (4 at 2.82 and 2 at 2.87 Å) and 6 Sc (2 at 3.20, 2 at 3.27 and 2 at 3.29 Å)", "Ni": "8 Sc (4 at 2.76 and 4 at 2.82 Å), 4 Pt at 3.23 Å and 2 Ni at 3.27 Å", "Pt1": "8 Sc (4 at 2.82 and 4 at 2.87 Å) and 6 Pt (4 at 3.26 and 2 at 3.27 Å)", "Pt2": "8 Sc (2 at 2.80, 4 at 2.82 and 2 at 2.83 Å), 2 Ni at 3.23 Å and 4 Pt (2 at 3.26 and 2 at 3.27 Å)"}, "lowest_mixture_of_other_formulas": [{"formula": "ScPt", "space_group": "Cmcm", "share_of_atoms": 0.5, "formation_energy_eV_per_atom": -1.32, "structure_is_from": "OQMD"}, {"formula": "Sc3Pt2", "space_group": "P-3m1", "share_of_atoms": 0.312, "formation_energy_eV_per_atom": -1.157, "structure_is_from": "OQMD"}, {"formula": "ScNi2", "space_group": "Fd-3m", "share_of_atoms": 0.188, "formation_energy_eV_per_atom": -0.488, "structure_is_from": "the Materials Project"}], "energy_above_that_mixture_meV_per_atom": 13}, "structure": {"cell": {"a": 3.27, "b": 4.593, "c": 9.179}, "sites": [["Sc", "1a", 0, 0, 0], ["Sc", "1c", 0, 0, 0.5], ["Sc", "2r", 0, 0.5, 0.2426], ["Ni", "1f", 0.5, 0.5, 0], ["Pt", "1h", 0.5, 0.5, 0.5], ["Pt", "2s", 0.5, 0, 0.2478]], "relaxed_in": "r²SCAN", "before_relaxation": {"source": "a calculated one from the Alexandria database", "space_group": "Pmmm", "cell": {"a": 3.228, "b": 4.671, "c": 9.321}, "sites": [["Sc", "1a", 0, 0, 0], ["Sc", "1c", 0, 0, 0.5], ["Sc", "2r", 0, 0.5, 0.2431], ["Ni", "1f", 0.5, 0.5, 0], ["Pt", "1h", 0.5, 0.5, 0.5], ["Pt", "2s", 0.5, 0, 0.2479]]}}, "notes_on_the_results": {"notes": ["Another structure of this formula, one built by analogy with a form of LiSc₄Pt₃, in space group I4/mmm, lies 10 meV per atom below the crystal. That structure has a formation energy of −1.110 eV per atom and 17.3 Å³ per atom, and is listed with 8 atoms in its primitive cell. On its own mesh of k-points, that structure's gap is zero in r²SCAN.", "The ScPt in the mixture lies 15 meV per atom below a measured form, which is in space group Pm-3m (COD 1523662).", "The relaxed crystal is itself among the listed phases, one from Alexandria.", "No lower state came from starting with parallel or opposed spins. The first, coarse run had moments, which died in the relaxation."]}, "run_times": {"relaxation_and_ground_state": ["The learned potential PET-OMat, first guess at the structure, which DFT may not use (8 atoms): 7 s on 4 vCPUs (Intel Xeon).", "Our DFT code, r²SCAN single point, 9 runs (8 atoms): from 8 s (64 k-points, spin-polarised) to 23 s (240 k-points, spin-polarised, light settings) on 4 vCPUs, summing to 2.3 min.", "Our DFT code, r²SCAN single point, 5 runs (16 atoms, spin-polarised, light settings): from 12 s to 19 s (both of those: 112 k-points) on 16 vCPUs, summing to 76 s.", "Our DFT code, r²SCAN relaxation, 3 runs (8 atoms): from 10 s to 17 s (both of those: 288 k-points, spin-polarised, 5 steps) on 16 vCPUs (AMD EPYC), summing to 41 s.", "Our DFT code, r²SCAN single point with band energies (8 atoms, 324 k-points, bands at 269 k-points): 13 s on 16 vCPUs (AMD EPYC).", "Our DFT code, r²SCAN single point with density of states (8 atoms, 180 k-points, 1,440-point k-mesh for the density of states): 9 s on 16 vCPUs (AMD EPYC).", "Our DFT code, r²SCAN+SOC single point with density of states (8 atoms, 180 k-points, 1,440-point k-mesh for the density of states): 34 s on 16 vCPUs (AMD EPYC).", "Together these used 56 vCPU-minutes."]}}